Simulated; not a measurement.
{"formula": "C14H16Ag2F6N6O8S2", "space_group": "C2/m", "property": "surface energy and band edges", "of": {"face": "(1 0 0)", "termination": "2 H, with 2 C at 0.92 Å and ON2 at 2.06 Å beneath it as cut"}, "method": {"name": "r²SCAN+rVV10 on a slab, with HSE06 for the band edges that are marked so", "program": "dft", "known_error": "In our tests on ten faces, ionisation energies were on average 0.4 eV off in HSE06 and 0.8 in r²SCAN, and up to 1.1 and 1.7 too low (MgO), and seven faces' affinities 0.3 and 0.4 eV off on average, and up to 0.9 and 1.2; the surface energy is untested."}, "notes": ["The band edges are the crystal's own, and leave out the face's states in the gap.", "Layers, chains or molecules can stay where the learned potential left them, with forces under the limit, so the outer atoms' moves are unsure.", "The cut isn't flat, but goes round some atoms.", "The cut breaks 3.1 Ag–O (2.68 Å) bonds per nm², for the two new faces together.", "The slab is bare and stoichiometric. A learned potential (PET-OMat) chose its cut and starting positions, from which r²SCAN+rVV10 relaxed it, with its middle held. A reconstruction may have been missed.", "The remaining notes are on the crystal's structure and ground state.", "r²SCAN+rVV10 puts Cu's and Ag's filled d levels too high, so such a compound's gap is typically 0.6 to 1.1 eV too narrow, and can close."], "values": {"surface_energy_J_per_m2": 0.2, "ionisation_energy_eV": 4.29, "electron_affinity_eV": 2.57, "ionisation_energy_hse06_eV": 5.0, "electron_affinity_hse06_eV": 2.12, "gap_at_face_eV": 1.32, "empty_surface_states_below_conduction_bottom_eV": 0.4, "tensile_surface_stress_averaged_over_directions_N_per_m": 0.1, "outer_atoms_move_out_from_slab_middle_A": {"H": -0.02}}, "structure": {"cell": {"a": 18.407, "b": 7.132, "c": 8.982, "beta": 99.8}, "sites": [["Ag", "4i", 0.173, 0, 0.3019], ["C", "4i", -0.0031, 0, 0.8507], ["C", "4i", 0.0639, 0, 0.9485], ["C", "4i", 0.3668, 0, 0.0829], ["C", "8j", 0.1167, 0.403, 0.3247], ["C", "8j", 0.242, 0.4028, 0.3416], ["O", "4i", 0.0853, 0, 0.5062], ["O", "4i", 0.3207, 0, 0.3401], ["O", "8j", 0.0657, 0.3283, 0.6777], ["N", "4i", 0.067, 0, 0.0978], ["N", "8j", 0.1793, 0.3057, 0.3314], ["H", "4i", -0.0063, 0, 0.729], ["H", "4i", 0.1156, 0, 0.906], ["H", "8j", 0.0655, 0.326, 0.3191], ["H", "8j", 0.0744, 0.1092, 0.5633], ["H", "8j", 0.2073, 0.1764, 0.6505], ["S", "4i", 0.3918, 0, 0.2907], ["F", "4i", 0.4273, 0, 0.019], ["F", "8j", 0.1734, 0.3482, 0.965]], "relaxed_in": "r²SCAN+rVV10", "starting_structure": "a measured one from the Crystallography Open Database", "slab": {"atoms": 162, "thickness_A": 27.2, "surface_cell": {"a": 7.13, "b": 8.98, "gamma": 90.0}}}, "ground_state": {"method": "r²SCAN+rVV10", "program": "dft", "energy_above_hull_meV_per_atom": 299, "magnetic_order": "none"}, "notes_on_the_results": {"notes": ["The remaining notes are on the crystal's structure and ground state.", "Its volume ends 8% smaller than in the measured structure from which it began. The calculation leaves out thermal and zero-point expansion."]}, "run_times": {"this_property": ["The learned potential PET-OMat, first guess at the structure, which DFT may not use (54 atoms): 45 s on 4 vCPUs (AMD EPYC).", "The learned potential PET-OMat, screening and relaxations of candidate slabs, 4 runs: from 6.0 min (at most 128 atoms, 1 face) to 23 min (at most 200 atoms, 7 faces) on 16 vCPUs (AMD EPYC), summing to 51 min.", "r²SCAN+rVV10 relaxation in a fixed cell, 6 runs (cell with vacuum): from 41 s (108 atoms, 6 k-points, 10 steps) to 1.9 min (162 atoms, 9 k-points, 10 steps) on 16 vCPUs, summing to 8.2 min.", "r²SCAN+rVV10 single point, 12 runs: from 8 s (54 atoms, 3×3×3 k-mesh) to 45 s (162 atoms, 9 k-points, cell with vacuum) on 16 vCPUs, summing to 4.6 min.", "r²SCAN+rVV10 single point with band energies, 5 runs: from 8 s (54 atoms, 15 k-points, bands at 1 k-point) to 86 s (162 atoms, 9 k-points, bands at 15 k-points, cell with vacuum) on 16 vCPUs (AMD EPYC), summing to 4.1 min.", "HSE06 single point with band energies (54 atoms, 30 k-points, bands at 2 k-points): 40 s on 32 vCPUs (AMD EPYC).", "HSE06 single point, 3 runs (108 atoms, cell with vacuum): from 67 s to 91 s (both of those: 4 k-points) on 16 vCPUs (AMD EPYC), summing to 3.8 min.", "Together these used 19 vCPU-hours.", "These runs were for 3 cuts of its faces together."]}}